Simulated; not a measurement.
{"material": "amorphous Sc₂O₃ on InGaAs₂", "family": "amorphous oxides melted in DFT on cubic channels", "design": {"channel": "InGaAs2", "host": "Sc", "guest": null, "share": 0.3, "nitrogen": 0}, "what": "one periodic stack of amorphous Sc₂O₃ and InGaAs₂(001), with two interfaces", "formula": "Ga24In24Sc58As40O99", "method": "A stack is periodic, with two abrupt interfaces on InGaAs₂(001), and has no native oxide, interlayer, hydrogen or fixed charge. Both of the channel's faces end in Ga and In. The insulator has just enough extra anions to take the electrons of the faces' cut bonds. The channel is an unstrained, ordered cell of eight atoms, and not a random alloy. The insulator was first melted and quenched between the faces by the learned potential PET-MAD. It was melted again by Langevin dynamics in r²SCAN (420 eV, Γ point, steps of 3 fs, every mass set to 25 u), for 3.6 ps at 4500 K, and cooled over 8.1 ps. The channel was held as the potential had left it, and its outer three planes were freed below 1100 K. Then r²SCAN relaxed it for up to about eight steps at one k-point, with the channel's inner planes held, and lined up the two sides by the potentials at their atoms. The insulator's edges are medians over 6 cells of the glass alone, which PET-MAD quenched and r²SCAN relaxed. They are from PBE0 with 1/ε∞ of exact exchange, in one snapshot of PET-MAD's zero-point and 300 K vibrations. The channel's edges are HSE06's at r²SCAN's lattice, with the valence edge raised as spin–orbit coupling raises r²SCAN's. The code is our DFT code, but for the channel's lattice and spin–orbit shift and the glass's ε∞, which are VASP's.", "check_against_measurements": {"summary": "This method failed its check, on eight pairs whose measured values were already known, all by internal photoemission in one group. The insulator's conduction edge over the channel's valence edge was 0.46 eV off about its mean miss (root mean square), where 0.35 was asked. The same stacks gave about 0.6 without the DFT melt, and one value for every pair would give 0.22. The edge lay 0.4 eV too low on silicon, on average, with ZrO₂'s 0.9 eV too low, and 0.4 eV too high on Ge and GaAs. Barriers for holes weren't scored. The channel's gap, which the barrier for electrons subtracts, is unchecked, as are the density, the permittivity and the bonds.", "properties": {}}, "caveats": ["The channel's faces keep much of the shape that the potential gave them. In trials, about three quarters of silicon's bonds to the insulator outlasted the DFT melt, and a third of Ge's and GaAs's. A silica-rich glass may melt only in part, as half or more of a silica layer's bonds outlasted it too.", "A stack has a gap if r²SCAN gives it over 0.3 eV at its one k-point. The others are averaged in, and the mean is unsound if they are the majority.", "By our own rule, a cell is partly crystallised if its cations' strongest Bragg peak is over half a perfect crystal's. Glassy ones have 0.15 to 0.4 of it, and some lie between.", "The hybrid's gaps of these glasses can miss those of real films by about 2 eV either way. Silica's is 9.9 eV against a measured 8.9 (Afanas'ev and Stesmans, 2000)."], "this_stack": {"electron_barrier_ev": 2.615, "hole_barrier_ev": 2.642, "r2scan_gap_at_one_k_point_ev": 1.164}, "mean_of_all_stacks": {"electron_barrier_ev": 2.383, "hole_barrier_ev": 2.874, "percent_with_a_gap": 75.0}, "partly_crystallised": false, "strongest_bragg_peak_of_the_cations": 0.297, "mean_atom_of_the_channel_faces": {"bonds_to_insulator_anions": 2.125, "bonds_to_insulator_cations": 0.0, "bonds_along_the_face": 0.0, "share_with_under_four_bonds": 0.125}, "largest_force_left_ev_angstrom": 0.294, "without_the_dft_melt": {"electron_barrier_ev": 2.66, "hole_barrier_ev": 2.596}, "share_of_face_bonds_that_outlasted_the_dft_melt": 0.15, "share_of_insulator_bonds_that_outlasted_it": 0.08, "oxygen_oxygen_bonds": 0, "structure_from_learned_potential": {"lattice_angstrom": [[11.782, 0.0, 0.0], [0.0, 11.782, 0.0], [0.0, 0.0, 32.684]], "sites_fractional": [["Ga", 0.9546, 0.9665, 0.4493], ["In", 0.2606, 0.2928, 0.4615], ["Ga", 0.0221, 0.5334, 0.4522], ["In", 0.2348, 0.7432, 0.4527], ["Ga", 0.5225, 0.0064, 0.4445], ["In", 0.7323, 0.2294, 0.4444], ["Ga", 0.4602, 0.5182, 0.4638], ["In", 0.7625, 0.7386, 0.4511], ["As", 0.1129, 0.3787, 0.4098], ["As", 0.3797, 0.1354, 0.4131], ["As", 0.1059, 0.8743, 0.4074], ["As", 0.3754, 0.6284, 0.4067], ["As", 0.6011, 0.3858, 0.4135], ["As", 0.8815, 0.119, 0.4023], ["As", 0.6157, 0.8572, 0.4041], ["As", 0.8903, 0.6225, 0.4027], ["Ga", 0.999, 0.249, 0.361], ["In", 0.2496, 0.0042, 0.364], ["Ga", 0.0023, 0.7507, 0.3592], ["In", 0.2467, 0.4977, 0.3611], ["Ga", 0.4984, 0.2541, 0.364], ["In", 0.7444, 0.9929, 0.3596], ["Ga", 0.4949, 0.7452, 0.3597], ["In", 0.7429, 0.4922, 0.3627], ["As", 0.1151, 0.125, 0.3154], ["As", 0.385, 0.375, 0.3154], ["As", 0.1151, 0.625, 0.3154], ["As", 0.385, 0.875, 0.3154], ["As", 0.6151, 0.125, 0.3154], ["As", 0.885, 0.375, 0.3154], ["As", 0.6151, 0.625, 0.3154], ["As", 0.885, 0.875, 0.3154], ["Ga", 0.0, 0.0, 0.2703], ["In", 0.25, 0.25, 0.2703], ["Ga", 0.0, 0.5, 0.2703], ["In", 0.25, 0.75, 0.2703], ["Ga", 0.5, 0.0, 0.2703], ["In", 0.75, 0.25, 0.2703], ["Ga", 0.5, 0.5, 0.2703], ["In", 0.75, 0.75, 0.2703], ["As", 0.1151, 0.375, 0.2253], ["As", 0.385, 0.125, 0.2253], ["As", 0.1151, 0.875, 0.2253], ["As", 0.385, 0.625, 0.2253], ["As", 0.6151, 0.375, 0.2253], ["As", 0.885, 0.125, 0.2253], ["As", 0.6151, 0.875, 0.2253], ["As", 0.885, 0.625, 0.2253], ["Ga", 0.0, 0.25, 0.1802], ["In", 0.25, 0.0, 0.1802], ["Ga", 0.0, 0.75, 0.1802], ["In", 0.25, 0.5, 0.1802], ["Ga", 0.5, 0.25, 0.1802], ["In", 0.75, 0.0, 0.1802], ["Ga", 0.5, 0.75, 0.1802], ["In", 0.75, 0.5, 0.1802], ["As", 0.1151, 0.125, 0.1352], ["As", 0.385, 0.375, 0.1352], ["As", 0.1151, 0.625, 0.1352], ["As", 0.385, 0.875, 0.1352], ["As", 0.6151, 0.125, 0.1352], ["As", 0.885, 0.375, 0.1352], ["As", 0.6151, 0.625, 0.1352], ["As", 0.885, 0.875, 0.1352], ["Ga", 0.0017, 0.0064, 0.091], ["In", 0.2445, 0.2566, 0.087], ["Ga", 0.0027, 0.5029, 0.0883], ["In", 0.2531, 0.7461, 0.0887], ["Ga", 0.5001, 0.0059, 0.091], ["In", 0.7468, 0.2527, 0.0906], ["Ga", 0.4993, 0.508, 0.0902], ["In", 0.752, 0.7463, 0.0892], ["As", 0.132, 0.4007, 0.0366], ["As", 0.3962, 0.1378, 0.044], ["As", 0.1272, 0.8904, 0.0465], ["As", 0.3971, 0.639, 0.0388], ["As", 0.6269, 0.3967, 0.0485], ["As", 0.8919, 0.1378, 0.0437], ["As", 0.6161, 0.8828, 0.0474], ["As", 0.8917, 0.6278, 0.0421], ["Ga", 0.9656, 0.311, 0.0069], ["In", 0.2835, 0.992, 0.0016], ["Ga", 0.006, 0.7749, 0.0041], ["In", 0.3128, 0.5082, 0.9818], ["Ga", 0.5055, 0.2845, 0.0043], ["In", 0.7815, 0.9762, 0.0072], ["Ga", 0.495, 0.7912, 0.9943], ["In", 0.7498, 0.5119, 0.9925], ["O", 0.4201, 0.4158, 0.8806], ["Sc", 0.4492, 0.4283, 0.7782], ["O", 0.5324, 0.0547, 0.9211], ["Sc", 0.0615, 0.8275, 0.7409], ["Sc", 0.562, 0.0882, 0.8556], ["O", 0.9964, 0.9046, 0.6359], ["O", 0.3797, 0.1484, 0.5846], ["Sc", 0.3712, 0.0185, 0.8012], ["Sc", 0.7337, 0.6676, 0.547], ["O", 0.7125, 0.4915, 0.5687], ["O", 0.2127, 0.9041, 0.8785], ["Sc", 0.6317, 0.2265, 0.763], ["Sc", 0.6927, 0.1656, 0.9248], ["O", 0.8327, 0.8919, 0.4754], ["Sc", 0.8909, 0.0981, 0.7605], ["O", 0.3376, 0.9712, 0.6543], ["O", 0.9215, 0.348, 0.5671], ["O", 0.7414, 0.7904, 0.8918], ["O", 0.1947, 0.2513, 0.735], ["O", 0.9192, 0.996, 0.8126], ["O", 0.9812, 0.4903, 0.5069], ["O", 0.9652, 0.838, 0.8798], ["Sc", 0.8231, 0.4344, 0.5186], ["Sc", 0.0209, 0.5505, 0.7416], ["Sc", 0.7376, 0.5092, 0.7056], ["O", 0.2004, 0.6181, 0.8476], ["O", 0.8158, 0.6029, 0.9366], ["Sc", 0.7194, 0.1153, 0.5994], ["Sc", 0.4449, 0.0334, 0.5431], ["Sc", 0.9553, 0.1605, 0.52], ["O", 0.3809, 0.1055, 0.8623], ["Sc", 0.6331, 0.9142, 0.9179], ["O", 0.655, 0.6478, 0.7331], ["O", 0.9337, 0.7085, 0.7479], ["O", 0.1793, 0.8789, 0.6992], ["Sc", 0.8977, 0.1433, 0.8548], ["O", 0.1017, 0.6491, 0.4782], ["O", 0.7778, 0.2298, 0.8031], ["O", 0.396, 0.8439, 0.8004], ["Sc", 0.305, 0.5479, 0.5983], ["O", 0.4298, 0.4476, 0.6183], ["O", 0.9407, 0.9581, 0.7269], ["O", 0.0251, 0.5423, 0.8995], ["O", 0.8243, 0.5492, 0.6539], ["O", 0.2278, 0.0347, 0.944], ["Sc", 0.7759, 0.765, 0.745], ["O", 0.4262, 0.6605, 0.5807], ["O", 0.9387, 0.2451, 0.7294], ["Sc", 0.9075, 0.35, 0.7851], ["O", 0.2166, 0.8844, 0.5962], ["Sc", 0.3484, 0.8885, 0.7082], ["Sc", 0.154, 0.9726, 0.648], ["O", 0.8878, 0.677, 0.5742], ["O", 0.1505, 0.2716, 0.5145], ["Sc", 0.0748, 0.2993, 0.6958], ["Sc", 0.6981, 0.9761, 0.5126], ["O", 0.8976, 0.4217, 0.8441], ["Sc", 0.5101, 0.6598, 0.6997], ["Sc", 0.8188, 0.7107, 0.6325], ["O", 0.1474, 0.8494, 0.7915], ["Sc", 0.801, 0.2347, 0.6834], ["O", 0.5886, 0.5322, 0.6651], ["O", 0.1202, 0.4725, 0.699], ["O", 0.369, 0.0324, 0.7396], ["Sc", 0.1894, 0.9101, 0.5367], ["Sc", 0.2573, 0.5834, 0.7022], ["O", 0.9963, 0.2056, 0.8069], ["O", 0.5189, 0.6641, 0.8708], ["O", 0.037, 0.8306, 0.5416], ["O", 0.068, 0.7637, 0.9502], ["O", 0.6636, 0.6961, 0.6077], ["O", 0.777, 0.6, 0.4942], ["Sc", 0.8155, 0.8897, 0.8449], ["Sc", 0.6474, 0.6383, 0.9136], ["O", 0.4099, 0.5001, 0.7151], ["O", 0.5311, 0.1076, 0.7961], ["O", 0.8335, 0.2789, 0.4946], ["Sc", 0.0827, 0.4703, 0.8457], ["O", 0.0662, 0.4304, 0.7853], ["O", 0.0294, 0.0637, 0.882], ["Sc", 0.2206, 0.1735, 0.5613], ["O", 0.39, 0.883, 0.9684], ["Sc", 0.356, 0.8011, 0.6178], ["Sc", 0.0071, 0.2008, 0.6172], ["Sc", 0.0953, 0.9461, 0.9174], ["O", 0.4597, 0.8899, 0.5782], ["O", 0.7415, 0.0189, 0.9494], ["O", 0.1588, 0.6587, 0.746], ["Sc", 0.7063, 0.3443, 0.8464], ["Sc", 0.0357, 0.6599, 0.5378], ["Sc", 0.1009, 0.9755, 0.8301], ["O", 0.7865, 0.8959, 0.6083], ["O", 0.593, 0.2489, 0.8789], ["O", 0.4869, 0.2988, 0.7373], ["O", 0.0605, 0.0845, 0.5722], ["Sc", 0.2771, 0.7155, 0.7886], ["O", 0.5174, 0.6279, 0.4976], ["O", 0.7355, 0.0337, 0.8678], ["O", 0.6014, 0.3789, 0.7993], ["Sc", 0.1586, 0.2535, 0.7954], ["O", 0.5225, 0.9108, 0.8654], ["Sc", 0.5487, 0.3897, 0.9236], ["Sc", 0.5426, 0.7858, 0.8268], ["Sc", 0.887, 0.7592, 0.9253], ["Sc", 0.8688, 0.4488, 0.9064], ["O", 0.499, 0.9336, 0.4945], ["Sc", 0.0852, 0.3988, 0.5508], ["O", 0.5943, 0.5285, 0.9577], ["O", 0.2824, 0.649, 0.6459], ["O", 0.7087, 0.8182, 0.8014], ["O", 0.1774, 0.3331, 0.8548], ["O", 0.1486, 0.5531, 0.5667], ["O", 0.8212, 0.2561, 0.8946], ["Sc", 0.9395, 0.9326, 0.5772], ["O", 0.9357, 0.3251, 0.6534], ["O", 0.6928, 0.4647, 0.8902], ["Sc", 0.4712, 0.7706, 0.5242], ["O", 0.2103, 0.0878, 0.8063], ["O", 0.6507, 0.0822, 0.4654], ["O", 0.2956, 0.7954, 0.5103], ["O", 0.6155, 0.2689, 0.9634], ["O", 0.8648, 0.4759, 0.7451], ["Sc", 0.142, 0.6636, 0.9045], ["O", 0.8775, 0.3868, 0.9705], ["O", 0.3669, 0.723, 0.7287], ["O", 0.7456, 0.1233, 0.7278], ["O", 0.6532, 0.8156, 0.536], ["O", 0.8824, 0.8487, 0.9802], ["O", 0.7844, 0.8053, 0.6845], ["O", 0.3905, 0.5812, 0.804], ["O", 0.0265, 0.0453, 0.4892], ["O", 0.2812, 0.5907, 0.9264], ["O", 0.3655, 0.4145, 0.4862], ["Sc", 0.3524, 0.1993, 0.7278], ["Sc", 0.4417, 0.0967, 0.6368], ["O", 0.7188, 0.2769, 0.6236], ["Sc", 0.6121, 0.8682, 0.611], ["O", 0.8372, 0.0594, 0.5483], ["O", 0.5961, 0.7724, 0.9523], ["O", 0.6116, 0.0708, 0.5533], ["O", 0.489, 0.7976, 0.6611], ["Sc", 0.5001, 0.3801, 0.6796], ["Sc", 0.5631, 0.548, 0.6045], ["Sc", 0.8215, 0.409, 0.614], ["O", 0.8578, 0.1073, 0.6409], ["O", 0.6024, 0.0334, 0.6351], ["O", 0.3409, 0.3039, 0.799], ["O", 0.6809, 0.3476, 0.7052], ["Sc", 0.3391, 0.2786, 0.8583], ["O", 0.1055, 0.1416, 0.6606], ["O", 0.4112, 0.3668, 0.9689], ["Sc", 0.3727, 0.5723, 0.8664], ["Sc", 0.8644, 0.9535, 0.6698], ["Sc", 0.365, 0.9853, 0.9081], ["O", 0.2793, 0.0492, 0.5239], ["O", 0.1423, 0.2995, 0.5954], ["O", 0.4089, 0.2289, 0.6708]]}, "structure_after_r2scan_melt": {"lattice_angstrom": [[11.782, 0.0, 0.0], [0.0, 11.782, 0.0], [0.0, 0.0, 32.684]], "sites_fractional": [["Ga", 0.9736, 0.9837, 0.4438], ["In", 0.2672, 0.2661, 0.4814], ["Ga", 0.0183, 0.5128, 0.4573], ["In", 0.2162, 0.7289, 0.458], ["Ga", 0.5215, 0.9947, 0.4499], ["In", 0.7211, 0.2266, 0.4625], ["Ga", 0.4419, 0.5248, 0.4576], ["In", 0.7749, 0.7492, 0.4539], ["As", 0.1315, 0.3646, 0.4169], ["As", 0.3814, 0.1282, 0.4164], ["As", 0.1109, 0.8687, 0.4051], ["As", 0.3603, 0.6359, 0.403], ["As", 0.6015, 0.3842, 0.4169], ["As", 0.8709, 0.1377, 0.4094], ["As", 0.6255, 0.8594, 0.4058], ["As", 0.8989, 0.6197, 0.406], ["Ga", 0.0069, 0.2523, 0.3644], ["In", 0.2552, 0.0046, 0.3645], ["Ga", 0.9986, 0.7495, 0.36], ["In", 0.2398, 0.49, 0.3618], ["Ga", 0.4949, 0.249, 0.3667], ["In", 0.7502, 0.9977, 0.3623], ["Ga", 0.5024, 0.7501, 0.3601], ["In", 0.7483, 0.4926, 0.366], ["As", 0.1151, 0.125, 0.3154], ["As", 0.385, 0.375, 0.3154], ["As", 0.1151, 0.625, 0.3154], ["As", 0.385, 0.875, 0.3154], ["As", 0.6151, 0.125, 0.3154], ["As", 0.885, 0.375, 0.3154], ["As", 0.6151, 0.625, 0.3154], ["As", 0.885, 0.875, 0.3154], ["Ga", 0.0, 0.0, 0.2703], ["In", 0.25, 0.25, 0.2703], ["Ga", 0.0, 0.5, 0.2703], ["In", 0.25, 0.75, 0.2703], ["Ga", 0.5, 0.0, 0.2703], ["In", 0.75, 0.25, 0.2703], ["Ga", 0.5, 0.5, 0.2703], ["In", 0.75, 0.75, 0.2703], ["As", 0.1151, 0.375, 0.2253], ["As", 0.385, 0.125, 0.2253], ["As", 0.1151, 0.875, 0.2253], ["As", 0.385, 0.625, 0.2253], ["As", 0.6151, 0.375, 0.2253], ["As", 0.885, 0.125, 0.2253], ["As", 0.6151, 0.875, 0.2253], ["As", 0.885, 0.625, 0.2253], ["Ga", 0.0, 0.25, 0.1802], ["In", 0.25, 0.0, 0.1802], ["Ga", 0.0, 0.75, 0.1802], ["In", 0.25, 0.5, 0.1802], ["Ga", 0.5, 0.25, 0.1802], ["In", 0.75, 0.0, 0.1802], ["Ga", 0.5, 0.75, 0.1802], ["In", 0.75, 0.5, 0.1802], ["As", 0.1151, 0.125, 0.1352], ["As", 0.385, 0.375, 0.1352], ["As", 0.1151, 0.625, 0.1352], ["As", 0.385, 0.875, 0.1352], ["As", 0.6151, 0.125, 0.1352], ["As", 0.885, 0.375, 0.1352], ["As", 0.6151, 0.625, 0.1352], ["As", 0.885, 0.875, 0.1352], ["Ga", 0.0051, 0.9988, 0.0901], ["In", 0.2421, 0.2568, 0.0881], ["Ga", 0.9939, 0.5059, 0.0882], ["In", 0.2478, 0.7529, 0.085], ["Ga", 0.4956, 0.9998, 0.0898], ["In", 0.7423, 0.2545, 0.0889], ["Ga", 0.5011, 0.507, 0.0877], ["In", 0.7431, 0.7484, 0.0866], ["As", 0.1273, 0.3987, 0.0394], ["As", 0.3709, 0.1159, 0.0445], ["As", 0.1217, 0.8896, 0.0394], ["As", 0.389, 0.6288, 0.0377], ["As", 0.6067, 0.3796, 0.0406], ["As", 0.8836, 0.1211, 0.0461], ["As", 0.6038, 0.8811, 0.0412], ["As", 0.8755, 0.6192, 0.0393], ["Ga", 0.972, 0.2852, 0.017], ["In", 0.2705, 0.9992, 0.9845], ["Ga", 0.9879, 0.7681, 0.0012], ["In", 0.3173, 0.4824, 0.9823], ["Ga", 0.4846, 0.2451, 0.0035], ["In", 0.7539, 0.9932, 0.9983], ["Ga", 0.4808, 0.777, 0.9896], ["In", 0.7574, 0.4703, 0.985], ["O", 0.3994, 0.5737, 0.936], ["Sc", 0.7424, 0.5528, 0.7909], ["O", 0.8001, 0.5816, 0.8475], ["Sc", 0.9206, 0.9323, 0.5308], ["Sc", 0.6362, 0.8668, 0.9086], ["O", 0.1637, 0.5503, 0.5756], ["O", 0.6427, 0.4839, 0.5541], ["Sc", 0.3184, 0.551, 0.8798], ["Sc", 0.732, 0.7179, 0.5623], ["O", 0.9062, 0.3454, 0.5795], ["O", 0.1755, 0.8186, 0.7927], ["Sc", 0.9378, 0.3341, 0.7556], ["Sc", 0.8922, 0.2484, 0.9163], ["O", 0.6236, 0.0876, 0.4818], ["Sc", 0.8895, 0.0876, 0.8279], ["O", 0.4199, 0.4662, 0.5734], ["O", 0.8006, 0.4479, 0.6651], ["O", 0.5924, 0.7416, 0.953], ["O", 0.6887, 0.0513, 0.7216], ["O", 0.5702, 0.9053, 0.7648], ["O", 0.0536, 0.836, 0.5513], ["O", 0.16, 0.2275, 0.8613], ["Sc", 0.3994, 0.3312, 0.6172], ["Sc", 0.169, 0.3018, 0.6774], ["Sc", 0.5464, 0.9582, 0.7063], ["O", 0.4764, 0.5091, 0.8613], ["O", 0.7342, 0.0114, 0.9346], ["Sc", 0.0955, 0.3771, 0.5843], ["Sc", 0.0446, 0.657, 0.5532], ["Sc", 0.7934, 0.2029, 0.5788], ["O", 0.6912, 0.4997, 0.9261], ["Sc", 0.7698, 0.4298, 0.8723], ["O", 0.5722, 0.5582, 0.7786], ["O", 0.5048, 0.6803, 0.6434], ["O", 0.7272, 0.745, 0.7925], ["Sc", 0.8954, 0.9358, 0.9185], ["O", 0.8737, 0.8904, 0.4726], ["O", 0.5913, 0.7156, 0.714], ["O", 0.8902, 0.979, 0.744], ["Sc", 0.557, 0.7335, 0.7724], ["O", 0.5573, 0.7343, 0.5667], ["O", 0.4631, 0.9672, 0.5718], ["O", 0.5764, 0.1633, 0.9717], ["O", 0.1077, 0.3623, 0.7904], ["O", 0.2268, 0.1047, 0.9332], ["Sc", 0.7396, 0.9342, 0.7768], ["O", 0.6935, 0.3969, 0.8178], ["O", 0.2379, 0.3954, 0.6266], ["Sc", 0.2223, 0.7739, 0.7293], ["O", 0.3302, 0.1716, 0.6341], ["Sc", 0.8419, 0.0973, 0.704], ["Sc", 0.47, 0.8387, 0.6177], ["O", 0.1952, 0.3545, 0.5325], ["O", 0.0349, 0.0256, 0.4944], ["Sc", 0.3107, 0.0537, 0.6889], ["Sc", 0.5393, 0.361, 0.5356], ["O", 0.7188, 0.2896, 0.5254], ["Sc", 0.3873, 0.8486, 0.8913], ["Sc", 0.9727, 0.6417, 0.7361], ["O", 0.9619, 0.7233, 0.7886], ["Sc", 0.3556, 0.1003, 0.5765], ["O", 0.1951, 0.4541, 0.7026], ["O", 0.731, 0.0839, 0.8062], ["O", 0.5647, 0.2986, 0.7246], ["Sc", 0.1865, 0.9829, 0.5171], ["Sc", 0.4052, 0.2351, 0.751], ["O", 0.2693, 0.6748, 0.6772], ["O", 0.3131, 0.1339, 0.797], ["O", 0.5159, 0.2226, 0.8019], ["O", 0.0181, 0.7049, 0.8656], ["O", 0.5096, 0.8963, 0.4944], ["O", 0.3839, 0.6237, 0.5016], ["Sc", 0.113, 0.7542, 0.9104], ["Sc", 0.1307, 0.0556, 0.882], ["O", 0.6384, 0.8901, 0.6523], ["O", 0.3719, 0.3964, 0.7735], ["O", 0.9191, 0.4447, 0.4914], ["Sc", 0.1177, 0.6768, 0.8158], ["O", 0.8974, 0.0023, 0.6554], ["O", 0.9683, 0.2008, 0.7954], ["Sc", 0.0439, 0.0662, 0.6149], ["O", 0.0708, 0.9161, 0.9084], ["Sc", 0.2927, 0.4991, 0.5363], ["Sc", 0.6689, 0.3436, 0.6762], ["Sc", 0.4409, 0.1068, 0.8419], ["O", 0.1096, 0.9352, 0.6471], ["O", 0.7898, 0.8252, 0.8904], ["O", 0.2455, 0.9487, 0.7342], ["Sc", 0.2202, 0.4656, 0.7634], ["Sc", 0.1783, 0.8424, 0.6015], ["Sc", 0.7691, 0.9563, 0.6147], ["O", 0.27, 0.8419, 0.5019], ["O", 0.3779, 0.8716, 0.9574], ["O", 0.0462, 0.8016, 0.7181], ["O", 0.0697, 0.7106, 0.6219], ["Sc", 0.4321, 0.6496, 0.6975], ["O", 0.2913, 0.117, 0.5157], ["O", 0.4502, 0.0891, 0.7203], ["O", 0.2293, 0.4141, 0.9055], ["Sc", 0.1454, 0.195, 0.7983], ["O", 0.5407, 0.9993, 0.8857], ["Sc", 0.6074, 0.1424, 0.9151], ["Sc", 0.6582, 0.1982, 0.7629], ["Sc", 0.2578, 0.9663, 0.7951], ["Sc", 0.301, 0.2558, 0.9168], ["O", 0.3311, 0.7845, 0.5863], ["Sc", 0.5539, 0.5586, 0.6011], ["O", 0.2, 0.5289, 0.8335], ["O", 0.3224, 0.9716, 0.8554], ["O", 0.8671, 0.6859, 0.6863], ["O", 0.1404, 0.6194, 0.7556], ["O", 0.4075, 0.3986, 0.4909], ["O", 0.8917, 0.8809, 0.9769], ["Sc", 0.8803, 0.5859, 0.633], ["O", 0.837, 0.7982, 0.6183], ["O", 0.798, 0.2538, 0.7338], ["Sc", 0.4209, 0.7826, 0.5289], ["O", 0.9421, 0.3733, 0.88], ["O", 0.4616, 0.242, 0.5686], ["O", 0.5404, 0.4095, 0.6425], ["O", 0.4423, 0.2077, 0.8893], ["O", 0.7749, 0.2269, 0.6434], ["Sc", 0.8568, 0.7445, 0.8404], ["O", 0.8798, 0.3306, 0.9745], ["O", 0.2687, 0.7241, 0.8825], ["O", 0.8855, 0.9157, 0.8196], ["O", 0.7125, 0.6183, 0.617], ["O", 0.9461, 0.0978, 0.89], ["O", 0.7591, 0.6601, 0.5066], ["O", 0.7389, 0.256, 0.8977], ["O", 0.1888, 0.0132, 0.5781], ["O", 0.5235, 0.76, 0.8777], ["O", 0.7524, 0.8907, 0.5503], ["Sc", 0.0095, 0.8904, 0.7745], ["Sc", 0.177, 0.5551, 0.645], ["O", 0.9116, 0.0646, 0.5741], ["Sc", 0.6091, 0.9912, 0.5364], ["O", 0.1106, 0.6139, 0.4907], ["O", 0.1043, 0.0295, 0.8148], ["O", 0.6788, 0.0789, 0.5829], ["O", 0.0189, 0.4758, 0.6378], ["Sc", 0.6887, 0.7277, 0.6646], ["Sc", 0.9737, 0.8285, 0.6619], ["Sc", 0.817, 0.4535, 0.5372], ["O", 0.2503, 0.2088, 0.7187], ["O", 0.0686, 0.6941, 0.9624], ["O", 0.0032, 0.2857, 0.7012], ["O", 0.4076, 0.9237, 0.6659], ["Sc", 0.1072, 0.3929, 0.8586], ["O", 0.8856, 0.5018, 0.7595], ["O", 0.3701, 0.3172, 0.9701], ["Sc", 0.518, 0.4215, 0.8086], ["Sc", 0.918, 0.3334, 0.649], ["Sc", 0.5531, 0.6036, 0.9103], ["O", 0.8984, 0.5904, 0.5685], ["O", 0.385, 0.7234, 0.7492], ["O", 0.0679, 0.234, 0.6241]]}, "structure_after_r2scan": {"lattice_angstrom": [[11.782, 0.0, 0.0], [0.0, 11.782, 0.0], [0.0, 0.0, 32.684]], "sites_fractional": [["Ga", 0.9732, 0.9755, 0.4464], ["In", 0.2885, 0.2603, 0.4839], ["Ga", 0.025, 0.5133, 0.4517], ["In", 0.225, 0.7398, 0.4491], ["Ga", 0.5244, 0.9925, 0.4535], ["In", 0.7093, 0.2189, 0.4642], ["Ga", 0.4545, 0.5153, 0.4624], ["In", 0.7695, 0.745, 0.4541], ["As", 0.1312, 0.3586, 0.417], ["As", 0.3888, 0.1297, 0.4171], ["As", 0.1084, 0.8749, 0.4021], ["As", 0.3765, 0.6296, 0.4056], ["As", 0.6059, 0.3792, 0.4166], ["As", 0.873, 0.1334, 0.4121], ["As", 0.6251, 0.8618, 0.4065], ["As", 0.8932, 0.6199, 0.4052], ["Ga", 0.0025, 0.2524, 0.3655], ["In", 0.2569, 0.0089, 0.3644], ["Ga", 0.9969, 0.7467, 0.359], ["In", 0.2429, 0.4894, 0.3633], ["Ga", 0.4987, 0.2506, 0.3661], ["In", 0.7507, 0.0009, 0.3624], ["Ga", 0.503, 0.7506, 0.3607], ["In", 0.7457, 0.4933, 0.3648], ["As", 0.1151, 0.125, 0.3154], ["As", 0.385, 0.375, 0.3154], ["As", 0.1151, 0.625, 0.3154], ["As", 0.385, 0.875, 0.3154], ["As", 0.6151, 0.125, 0.3154], ["As", 0.885, 0.375, 0.3154], ["As", 0.6151, 0.625, 0.3154], ["As", 0.885, 0.875, 0.3154], ["Ga", 0.0, 0.0, 0.2703], ["In", 0.25, 0.25, 0.2703], ["Ga", 0.0, 0.5, 0.2703], ["In", 0.25, 0.75, 0.2703], ["Ga", 0.5, 0.0, 0.2703], ["In", 0.75, 0.25, 0.2703], ["Ga", 0.5, 0.5, 0.2703], ["In", 0.75, 0.75, 0.2703], ["As", 0.1151, 0.375, 0.2253], ["As", 0.385, 0.125, 0.2253], ["As", 0.1151, 0.875, 0.2253], ["As", 0.385, 0.625, 0.2253], ["As", 0.6151, 0.375, 0.2253], ["As", 0.885, 0.125, 0.2253], ["As", 0.6151, 0.875, 0.2253], ["As", 0.885, 0.625, 0.2253], ["Ga", 0.0, 0.25, 0.1802], ["In", 0.25, 0.0, 0.1802], ["Ga", 0.0, 0.75, 0.1802], ["In", 0.25, 0.5, 0.1802], ["Ga", 0.5, 0.25, 0.1802], ["In", 0.75, 0.0, 0.1802], ["Ga", 0.5, 0.75, 0.1802], ["In", 0.75, 0.5, 0.1802], ["As", 0.1151, 0.125, 0.1352], ["As", 0.385, 0.375, 0.1352], ["As", 0.1151, 0.625, 0.1352], ["As", 0.385, 0.875, 0.1352], ["As", 0.6151, 0.125, 0.1352], ["As", 0.885, 0.375, 0.1352], ["As", 0.6151, 0.625, 0.1352], ["As", 0.885, 0.875, 0.1352], ["Ga", 0.0059, 0.9989, 0.0896], ["In", 0.2443, 0.2532, 0.0876], ["Ga", 0.9981, 0.5053, 0.0864], ["In", 0.25, 0.7482, 0.0861], ["Ga", 0.4989, 0.9992, 0.0902], ["In", 0.7453, 0.2546, 0.0891], ["Ga", 0.5014, 0.5048, 0.0866], ["In", 0.7468, 0.7463, 0.0865], ["As", 0.1307, 0.395, 0.0373], ["As", 0.3764, 0.1119, 0.0455], ["As", 0.1195, 0.8828, 0.0409], ["As", 0.3858, 0.6228, 0.0358], ["As", 0.6172, 0.3792, 0.0394], ["As", 0.8816, 0.1205, 0.0447], ["As", 0.6073, 0.8786, 0.0418], ["As", 0.8724, 0.616, 0.0371], ["Ga", 0.9745, 0.2813, 0.014], ["In", 0.2727, 0.9822, 0.9892], ["Ga", 0.9806, 0.7695, 0.0009], ["In", 0.3153, 0.4702, 0.978], ["Ga", 0.4971, 0.2358, 0.0047], ["In", 0.7447, 0.0004, 0.9966], ["Ga", 0.4877, 0.7694, 0.9905], ["In", 0.7639, 0.4645, 0.9823], ["O", 0.4157, 0.5636, 0.9348], ["Sc", 0.7533, 0.5477, 0.7866], ["O", 0.7951, 0.568, 0.8447], ["Sc", 0.9321, 0.916, 0.5338], ["Sc", 0.6415, 0.8618, 0.9054], ["O", 0.1607, 0.5497, 0.567], ["O", 0.6646, 0.4778, 0.5652], ["Sc", 0.3243, 0.5302, 0.8812], ["Sc", 0.7279, 0.7037, 0.5601], ["O", 0.9132, 0.3464, 0.5769], ["O", 0.1824, 0.7929, 0.8007], ["Sc", 0.9521, 0.3197, 0.748], ["Sc", 0.8929, 0.2324, 0.9135], ["O", 0.6276, 0.0741, 0.486], ["Sc", 0.931, 0.0697, 0.8225], ["O", 0.4447, 0.4608, 0.5823], ["O", 0.7806, 0.4294, 0.6656], ["O", 0.5951, 0.7401, 0.9505], ["O", 0.7177, 0.0255, 0.7212], ["O", 0.5834, 0.9132, 0.7738], ["O", 0.0554, 0.8055, 0.5518], ["O", 0.1832, 0.2096, 0.8726], ["Sc", 0.4038, 0.324, 0.6222], ["Sc", 0.1709, 0.2783, 0.6725], ["Sc", 0.5688, 0.9474, 0.7092], ["O", 0.4812, 0.504, 0.858], ["O", 0.74, 0.0095, 0.9322], ["Sc", 0.101, 0.3781, 0.5824], ["Sc", 0.0423, 0.6315, 0.5348], ["Sc", 0.8019, 0.1936, 0.5751], ["O", 0.7, 0.4947, 0.9232], ["Sc", 0.771, 0.4169, 0.8699], ["O", 0.5859, 0.5611, 0.7759], ["O", 0.5253, 0.6685, 0.6431], ["O", 0.7389, 0.7385, 0.7922], ["Sc", 0.8996, 0.9306, 0.9171], ["O", 0.8775, 0.8759, 0.475], ["O", 0.6045, 0.7622, 0.715], ["O", 0.9156, 0.9315, 0.735], ["Sc", 0.5666, 0.7417, 0.7751], ["O", 0.5681, 0.7795, 0.5629], ["O", 0.4679, 0.9788, 0.5794], ["O", 0.5961, 0.1477, 0.975], ["O", 0.1119, 0.3214, 0.7913], ["O", 0.2333, 0.0853, 0.9388], ["Sc", 0.7549, 0.9296, 0.775], ["O", 0.6962, 0.3797, 0.8132], ["O", 0.2421, 0.3983, 0.627], ["Sc", 0.2324, 0.7398, 0.7386], ["O", 0.3157, 0.1664, 0.6387], ["Sc", 0.8755, 0.0908, 0.7126], ["Sc", 0.4849, 0.8353, 0.6152], ["O", 0.2177, 0.35, 0.5353], ["O", 0.0437, 0.0129, 0.4956], ["Sc", 0.3062, 0.022, 0.6916], ["Sc", 0.5517, 0.3584, 0.544], ["O", 0.7234, 0.2919, 0.5246], ["Sc", 0.3776, 0.8231, 0.8952], ["Sc", 0.9823, 0.6223, 0.7367], ["O", 0.9703, 0.7006, 0.7908], ["Sc", 0.3543, 0.0998, 0.5795], ["O", 0.1759, 0.4279, 0.7049], ["O", 0.7734, 0.0868, 0.8035], ["O", 0.5776, 0.2805, 0.7353], ["Sc", 0.196, 0.9778, 0.5175], ["Sc", 0.4303, 0.2071, 0.7552], ["O", 0.2811, 0.6517, 0.6869], ["O", 0.3229, 0.1077, 0.7973], ["O", 0.5309, 0.1916, 0.8069], ["O", 0.0126, 0.6776, 0.8685], ["O", 0.5017, 0.8925, 0.496], ["O", 0.3993, 0.6094, 0.5059], ["Sc", 0.1081, 0.7357, 0.9123], ["Sc", 0.1524, 0.0379, 0.8844], ["O", 0.646, 0.895, 0.6466], ["O", 0.3763, 0.3722, 0.7747], ["O", 0.957, 0.4874, 0.5016], ["Sc", 0.1209, 0.6478, 0.8219], ["O", 0.9242, 0.0226, 0.6581], ["O", 0.9832, 0.1488, 0.768], ["Sc", 0.0566, 0.0644, 0.6155], ["O", 0.0733, 0.9008, 0.9092], ["Sc", 0.3138, 0.4939, 0.5443], ["Sc", 0.6817, 0.3054, 0.6819], ["Sc", 0.4453, 0.0923, 0.8462], ["O", 0.1299, 0.9304, 0.6498], ["O", 0.7968, 0.8197, 0.8888], ["O", 0.2358, 0.9337, 0.7396], ["Sc", 0.2217, 0.4372, 0.7648], ["Sc", 0.1718, 0.8184, 0.6026], ["Sc", 0.7891, 0.9632, 0.6172], ["O", 0.2718, 0.8351, 0.4992], ["O", 0.3783, 0.8553, 0.9588], ["O", 0.0684, 0.7722, 0.7231], ["O", 0.0783, 0.6991, 0.6366], ["Sc", 0.4405, 0.7121, 0.6932], ["O", 0.3006, 0.1112, 0.518], ["O", 0.4504, 0.0714, 0.7161], ["O", 0.2399, 0.4059, 0.9133], ["Sc", 0.159, 0.1577, 0.7758], ["O", 0.5543, 0.997, 0.883], ["Sc", 0.614, 0.1384, 0.9154], ["Sc", 0.6846, 0.2225, 0.7792], ["Sc", 0.2684, 0.9407, 0.7998], ["Sc", 0.3048, 0.2389, 0.9209], ["O", 0.3334, 0.7788, 0.586], ["Sc", 0.5967, 0.5215, 0.6204], ["O", 0.2035, 0.4954, 0.8357], ["O", 0.314, 0.956, 0.8626], ["O", 0.8729, 0.6708, 0.6924], ["O", 0.1518, 0.5927, 0.7622], ["O", 0.4273, 0.3885, 0.4972], ["O", 0.8897, 0.8823, 0.9762], ["Sc", 0.9171, 0.6222, 0.6313], ["O", 0.8637, 0.8145, 0.6344], ["O", 0.8012, 0.2504, 0.7322], ["Sc", 0.4141, 0.7739, 0.5285], ["O", 0.944, 0.3501, 0.8744], ["O", 0.462, 0.2385, 0.5735], ["O", 0.5464, 0.3756, 0.6502], ["O", 0.4497, 0.1962, 0.894], ["O", 0.7828, 0.2175, 0.6369], ["Sc", 0.8606, 0.7308, 0.8399], ["O", 0.8888, 0.3239, 0.9694], ["O", 0.2614, 0.6976, 0.8844], ["O", 0.9012, 0.9043, 0.8176], ["O", 0.7336, 0.634, 0.6208], ["O", 0.9573, 0.0877, 0.8871], ["O", 0.7356, 0.6464, 0.5041], ["O", 0.7378, 0.2521, 0.8968], ["O", 0.1906, 0.9975, 0.578], ["O", 0.5221, 0.7541, 0.8763], ["O", 0.776, 0.8699, 0.5561], ["Sc", 0.0271, 0.8642, 0.7756], ["Sc", 0.1778, 0.5447, 0.6548], ["O", 0.9228, 0.0517, 0.5757], ["Sc", 0.6109, 0.9587, 0.5418], ["O", 0.1177, 0.624, 0.477], ["O", 0.1125, 0.0153, 0.8153], ["O", 0.6943, 0.0695, 0.5774], ["O", 0.0207, 0.4763, 0.6362], ["Sc", 0.7178, 0.7426, 0.6667], ["Sc", 0.9876, 0.8546, 0.6763], ["Sc", 0.8268, 0.4576, 0.5399], ["O", 0.2329, 0.178, 0.7205], ["O", 0.0672, 0.6889, 0.9658], ["O", 0.0007, 0.2691, 0.6933], ["O", 0.4148, 0.8765, 0.6736], ["Sc", 0.1167, 0.3573, 0.8576], ["O", 0.8982, 0.4821, 0.759], ["O", 0.3836, 0.3059, 0.9727], ["Sc", 0.5198, 0.4292, 0.8036], ["Sc", 0.9101, 0.3393, 0.6441], ["Sc", 0.5614, 0.6, 0.9085], ["O", 0.8957, 0.6059, 0.5676], ["O", 0.4002, 0.7365, 0.7551], ["O", 0.0789, 0.2332, 0.6189]]}, "definitions": "The barrier for holes is the channel's valence edge less the insulator's, and that for electrons is the insulator's conduction edge less the channel's. By our own rule, the glass's valence edge passes over one filled level for every 20 anions, which in oxides usually puts it 0.2 to 0.7 eV under the highest, and with nitrogen can put it further. Its conduction edge passes over up to as many empty levels that are spread over fewer than ten atoms.", "run_times": ["r²SCAN and HSE06 on the channel's crystal in our DFT code (8 atoms): 279 s on 16 vCPUs (AMD EPYC).", "melt, quench and vibrations of the glass with PET-MAD, 6 runs (105 atoms): 959 to 2,937 s each on 4 vCPUs (AMD EPYC, Intel Xeon).", "r²SCAN relaxation of the glass in our DFT code, 6 runs (105 atoms): 75 to 466 s each on 16 vCPUs (AMD EPYC, Intel Xeon).", "levels of the glass in our DFT code, once with HSE06 and twice with dielectric-dependent PBE0, 6 runs (105 atoms): 253 to 497 s each on 16 vCPUs (AMD EPYC).", "melt and quench of the insulator on the channel with PET-MAD, 4 runs (245 atoms): 587 to 1,007 s each on 16 vCPUs (AMD EPYC, Intel Xeon).", "r²SCAN dynamics of the stack in our DFT code, 156 runs (245 atoms): 959 to 4,253 s each on 16 vCPUs (AMD EPYC, Intel Xeon).", "r²SCAN relaxation of the stack in our DFT code, 8 runs (245 atoms): 270 to 1,103 s each on 16 vCPUs (AMD EPYC, Intel Xeon)."]}